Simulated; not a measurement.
{"series": "Wet etching by H₂O₂, as an oxidant, with 6 further water molecules: Si–H, with H or SiH₃ on the centre", "what_changes": "the number of SiH₃ groups on the centre", "about": "These values are gathered from the members' own records, and the series may have further members that aren't given here. A pair of members is compared in the methods that have both. The methods disagree on it if two put it in opposite orders, each by more than any stated margin, and it's otherwise too close to tell if one is within that margin. Signs are counted likewise. A percentage is null where the mean size is within the margin. Agreement between methods doesn't show that they're right.", "quantities": [{"quantity": "the free-energy barrier at 25 °C, in kJ/mol, as the largest rise from the separate reactants, their complex or an intermediate", "methods_and_checks": ["Each cluster is a free molecule, whose name gives the bond that breaks after a dash, or as atoms 1 and 2 of its SMILES, and one step's rate isn't a film's etch rate. The functionals' values are def2-TZVPD single points by PySCF 2.15.1, in SMD water unless another continuum is named, on B3LYP-D4's structures, which a learned potential proposed, and with B3LYP-D4's vibrations. Any CCSD(T) is Psi4 1.11's DLPNO, with MP2's correction to the basis limit and ωB97M-V's solvation. The separate reactants are the cluster alone, and the etchant with its waters, each at 1 mol/L but for water, which is pure. Every method's barrier is along the path whose top is the lowest found by ωB97M-V, though it may start from a minimum beside that path, and every method's highest free energy is on that same path, which needn't be the lowest by the other methods. These calculations missed their check against measurements. ωB97M-V's barriers are 13 kJ/mol (17%) off on average for molecules in water, and order 49 of 53 clearly different pairs rightly, but its differences are about as far off as the measured ones are large. Against films' etch rates it's 27 kJ/mol (30%) off for Si, Ge and their compounds, and 44 (54%) too low for metals' oxides. It orders only 24 of 35 clear pairs of films rightly, and wrongly makes nitride faster than silica in dilute HF, and Ge slower than Si in H₂O₂.", "In our oxidations by peroxides, ωB97M-V is on average 14 kJ/mol (about 12% of the barrier) above CCSD(T) at 100 highest saddles whose O–O is over 1.7 Å, by up to 49, but on average level with it at 292 shorter ones. So a barrier with a long O–O is probably too high, and its choice between two mechanisms with unlike O–O lengths is unreliable.", "The products' complex is the lowest oxidised form that was found, which may lie further steps beyond the last saddle."], "members": [{"member": "SiH(SiH₃)₂–H", "note": "Oxidation in several steps.", "ωB97M-V": 145.4, "PBE0-D3(BJ)": 132.2, "r²SCAN-D4": 99.8, "LC-ωPBE-D3(BJ)": 168.7, "ωB97M-V in C-PCM": 151.1}, {"member": "Si(SiH₃)₃–H", "note": "Oxidation in one step.", "ωB97M-V": 147.1, "PBE0-D3(BJ)": 131.4, "r²SCAN-D4": 103.3, "LC-ωPBE-D3(BJ)": 167.2, "ωB97M-V in C-PCM": 152.0}], "agreement": {"margin": 4.0, "all methods": {"on_each_member's_sign": {"agree": 2, "disagree": 0}, "on_each_pair's_order": {"agree": 0, "disagree": 0, "too_close_to_tell": 1}}, "PBE0-D3(BJ) against ωB97M-V": {"on_each_member's_sign": {"agree": 2, "disagree": 0}, "on_each_pair's_order": {"agree": 0, "disagree": 0, "too_close_to_tell": 1}, "mean_difference": -14.5, "mean_absolute_difference_as_percent_of_the_mean_size": 9.9, "mean_absolute_difference_in_changes_between_members_as_percent_of_their_mean_size": null}, "r²SCAN-D4 against ωB97M-V": {"on_each_member's_sign": {"agree": 2, "disagree": 0}, "on_each_pair's_order": {"agree": 0, "disagree": 0, "too_close_to_tell": 1}, "mean_difference": -44.7, "mean_absolute_difference_as_percent_of_the_mean_size": 30.6, "mean_absolute_difference_in_changes_between_members_as_percent_of_their_mean_size": null}, "LC-ωPBE-D3(BJ) against ωB97M-V": {"on_each_member's_sign": {"agree": 2, "disagree": 0}, "on_each_pair's_order": {"agree": 0, "disagree": 0, "too_close_to_tell": 1}, "mean_difference": 21.7, "mean_absolute_difference_as_percent_of_the_mean_size": 14.8, "mean_absolute_difference_in_changes_between_members_as_percent_of_their_mean_size": null}, "ωB97M-V in C-PCM against ωB97M-V": {"on_each_member's_sign": {"agree": 2, "disagree": 0}, "on_each_pair's_order": {"agree": 0, "disagree": 0, "too_close_to_tell": 1}, "mean_difference": 5.3, "mean_absolute_difference_as_percent_of_the_mean_size": 3.6, "mean_absolute_difference_in_changes_between_members_as_percent_of_their_mean_size": null}}}, {"quantity": "the path's highest free energy above the separate reactants at 25 °C, in kJ/mol", "methods_and_checks": ["Each cluster is a free molecule, whose name gives the bond that breaks after a dash, or as atoms 1 and 2 of its SMILES, and one step's rate isn't a film's etch rate. The functionals' values are def2-TZVPD single points by PySCF 2.15.1, in SMD water unless another continuum is named, on B3LYP-D4's structures, which a learned potential proposed, and with B3LYP-D4's vibrations. Any CCSD(T) is Psi4 1.11's DLPNO, with MP2's correction to the basis limit and ωB97M-V's solvation. The separate reactants are the cluster alone, and the etchant with its waters, each at 1 mol/L but for water, which is pure. Every method's barrier is along the path whose top is the lowest found by ωB97M-V, though it may start from a minimum beside that path, and every method's highest free energy is on that same path, which needn't be the lowest by the other methods. These calculations missed their check against measurements. ωB97M-V's barriers are 13 kJ/mol (17%) off on average for molecules in water, and order 49 of 53 clearly different pairs rightly, but its differences are about as far off as the measured ones are large. Against films' etch rates it's 27 kJ/mol (30%) off for Si, Ge and their compounds, and 44 (54%) too low for metals' oxides. It orders only 24 of 35 clear pairs of films rightly, and wrongly makes nitride faster than silica in dilute HF, and Ge slower than Si in H₂O₂.", "In our oxidations by peroxides, ωB97M-V is on average 14 kJ/mol (about 12% of the barrier) above CCSD(T) at 100 highest saddles whose O–O is over 1.7 Å, by up to 49, but on average level with it at 292 shorter ones. So a barrier with a long O–O is probably too high, and its choice between two mechanisms with unlike O–O lengths is unreliable.", "The products' complex is the lowest oxidised form that was found, which may lie further steps beyond the last saddle."], "members": [{"member": "SiH(SiH₃)₂–H", "ωB97M-V": 145.4, "PBE0-D3(BJ)": 132.2, "r²SCAN-D4": 99.8, "LC-ωPBE-D3(BJ)": 168.7, "ωB97M-V in C-PCM": 151.1}, {"member": "Si(SiH₃)₃–H", "ωB97M-V": 147.1, "PBE0-D3(BJ)": 131.4, "r²SCAN-D4": 103.3, "LC-ωPBE-D3(BJ)": 167.2, "ωB97M-V in C-PCM": 152.0}], "agreement": {"margin": 4.0, "all methods": {"on_each_member's_sign": {"agree": 2, "disagree": 0}, "on_each_pair's_order": {"agree": 0, "disagree": 0, "too_close_to_tell": 1}}, "PBE0-D3(BJ) against ωB97M-V": {"on_each_member's_sign": {"agree": 2, "disagree": 0}, "on_each_pair's_order": {"agree": 0, "disagree": 0, "too_close_to_tell": 1}, "mean_difference": -14.5, "mean_absolute_difference_as_percent_of_the_mean_size": 9.9, "mean_absolute_difference_in_changes_between_members_as_percent_of_their_mean_size": null}, "r²SCAN-D4 against ωB97M-V": {"on_each_member's_sign": {"agree": 2, "disagree": 0}, "on_each_pair's_order": {"agree": 0, "disagree": 0, "too_close_to_tell": 1}, "mean_difference": -44.7, "mean_absolute_difference_as_percent_of_the_mean_size": 30.6, "mean_absolute_difference_in_changes_between_members_as_percent_of_their_mean_size": null}, "LC-ωPBE-D3(BJ) against ωB97M-V": {"on_each_member's_sign": {"agree": 2, "disagree": 0}, "on_each_pair's_order": {"agree": 0, "disagree": 0, "too_close_to_tell": 1}, "mean_difference": 21.7, "mean_absolute_difference_as_percent_of_the_mean_size": 14.8, "mean_absolute_difference_in_changes_between_members_as_percent_of_their_mean_size": null}, "ωB97M-V in C-PCM against ωB97M-V": {"on_each_member's_sign": {"agree": 2, "disagree": 0}, "on_each_pair's_order": {"agree": 0, "disagree": 0, "too_close_to_tell": 1}, "mean_difference": 5.3, "mean_absolute_difference_as_percent_of_the_mean_size": 3.6, "mean_absolute_difference_in_changes_between_members_as_percent_of_their_mean_size": null}}}, {"quantity": "the free energy of the whole reaction with the neutral reagent, between separate molecules with no explicit water at 25 °C, in kJ/mol", "methods_and_checks": ["Each cluster is a free molecule, whose name gives the bond that breaks after a dash, or as atoms 1 and 2 of its SMILES, and one step's rate isn't a film's etch rate. The functionals' values are def2-TZVPD single points by PySCF 2.15.1, in SMD water unless another continuum is named, on B3LYP-D4's structures, which a learned potential proposed, and with B3LYP-D4's vibrations. Any CCSD(T) is Psi4 1.11's DLPNO, with MP2's correction to the basis limit and ωB97M-V's solvation. The separate reactants are the cluster alone, and the etchant with its waters, each at 1 mol/L but for water, which is pure.", "Against eight measured equilibria, ωB97M-V's net reactions are 28 kJ/mol (109%) too favourable for the four in which HF replaces a borate's OH, and 6 (47%) off on average for the rest."], "members": [{"member": "SiH(SiH₃)₂–H", "ωB97M-V": -398.8, "PBE0-D3(BJ)": -393.0, "r²SCAN-D4": -395.1, "LC-ωPBE-D3(BJ)": -399.4, "CCSD(T)": -409.6, "ωB97M-V in C-PCM": -396.2}, {"member": "Si(SiH₃)₃–H", "ωB97M-V": -391.8, "PBE0-D3(BJ)": -385.7, "r²SCAN-D4": -387.7, "LC-ωPBE-D3(BJ)": -392.3, "CCSD(T)": -401.8, "ωB97M-V in C-PCM": -389.2}], "agreement": {"margin": 4.0, "all methods": {"on_each_member's_sign": {"agree": 2, "disagree": 0}, "on_each_pair's_order": {"agree": 1, "disagree": 0}}, "PBE0-D3(BJ) against ωB97M-V": {"on_each_member's_sign": {"agree": 2, "disagree": 0}, "on_each_pair's_order": {"agree": 1, "disagree": 0}, "mean_difference": 5.95, "mean_absolute_difference_as_percent_of_the_mean_size": 1.5, "mean_absolute_difference_in_changes_between_members_as_percent_of_their_mean_size": 4.3}, "r²SCAN-D4 against ωB97M-V": {"on_each_member's_sign": {"agree": 2, "disagree": 0}, "on_each_pair's_order": {"agree": 1, "disagree": 0}, "mean_difference": 3.9, "mean_absolute_difference_as_percent_of_the_mean_size": 1.0, "mean_absolute_difference_in_changes_between_members_as_percent_of_their_mean_size": 5.7}, "LC-ωPBE-D3(BJ) against ωB97M-V": {"on_each_member's_sign": {"agree": 2, "disagree": 0}, "on_each_pair's_order": {"agree": 1, "disagree": 0}, "mean_difference": -0.55, "mean_absolute_difference_as_percent_of_the_mean_size": 0.1, "mean_absolute_difference_in_changes_between_members_as_percent_of_their_mean_size": 1.4}, "CCSD(T) against ωB97M-V": {"on_each_member's_sign": {"agree": 2, "disagree": 0}, "on_each_pair's_order": {"agree": 1, "disagree": 0}, "mean_difference": -10.4, "mean_absolute_difference_as_percent_of_the_mean_size": 2.6, "mean_absolute_difference_in_changes_between_members_as_percent_of_their_mean_size": 11.4}, "ωB97M-V in C-PCM against ωB97M-V": {"on_each_member's_sign": {"agree": 2, "disagree": 0}, "on_each_pair's_order": {"agree": 1, "disagree": 0}, "mean_difference": 2.6, "mean_absolute_difference_as_percent_of_the_mean_size": 0.7, "mean_absolute_difference_in_changes_between_members_as_percent_of_their_mean_size": 0.0}}}]}